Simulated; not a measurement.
{"material": "amorphous SiO₂/largely crystalline HfO₂ with an oxide layer of 50% Be and 50% Ce", "family": "dipole layers between amorphous silica and largely crystalline hafnia", "design": {"dopant": "Be", "codopant": "Ce", "share": 50}, "added_cations_1e14_per_cm2": {"Be": 3.63, "Ce": 3.63}, "method": "Learned potentials made this structure. NEP89 quenched the two films, and PET-MAD relaxed them, and then, with every mass set to 25 u, melted the middle of the stack at 5000 K, held it at 3200 K for 4.5 ps, cooled it to 1400 K in 9 ps and then to 100 K, and relaxed it. r²SCAN at 500 eV (PAW, Γ point, dipole correction) then relaxed it for up to 12 steps, towards 0.12 eV/Å. Atoms tagged 0 stayed where the potentials put them, and those tagged 2 moved as one body. The undoped stacks' and crystalline oxides' values were calculated beforehand in the DFT code, with the same PAW files. A threshold shift is the vacuum step of a blank, which is the same stack with a layer of HfO₂, less this stack's.", "check_against_measurements": "This method missed its check: for six elements, differences between mean shifts were 0.32 V off, where 0.25 was allowed and predicting no change gives 0.44. That supports a large change's direction, and not its size. The other quantities are unchecked. No measured shift was compared for Be. No measured shift was compared for Ce.", "limits": "There is no silicon channel, gate metal or fixed charge, and the layer was put at the interface by hand. The potentials have no explicit long-range electrostatics. PET-MAD's energies favour large dipoles more than r²SCAN's do, so it probably exaggerates differences between layers. The slab's free faces can set its gap. The melt's height is fixed by an assumed volume for each oxide, which the added thickness mostly repeats.", "note": "This is one small glass. Its step scatters from glass to glass by 0.6 to 1.2 V, depending on the layer, so only the mean of many is a prediction. A state's shares are as the DFT code divides it among the atoms, and another division would give other shares.", "zero_of_the_shifts": "The blank only adds HfO₂ to HfO₂, which should shift nothing, yet its vacuum step lies 0.26 ± 0.05 V from that of the stack with no layer, for an unknown cause. So the zero of these shifts is unsure by about that much, and those from the blank were mostly more negative than the measured ones.", "threshold_shift_of_all_cells_V": {"mean": -0.338, "standard_error": 0.061, "cells": 125, "mean_from_the_stack_with_no_layer": -0.088}, "r2SCAN": {"vacuum_step_hafnia_less_silica_eV": -1.602, "slab_gap_eV": 1.108, "highest_filled_state_shares": {"Si": 0.0, "O": 0.93, "Hf": 0.06, "Be": 0.0, "Ce": 0.01}, "lowest_empty_state_shares": {"Si": 0.0, "O": 0.04, "Hf": 0.0, "Be": 0.0, "Ce": 0.95}, "threshold_shift_V": 0.001, "largest_force_left_eV_per_angstrom": 0.097, "dopants": {"Be": {"effective_coordination_number": 3.19, "oxygen_bond_angstrom": 1.567, "share_of_its_oxygens_on_Si": 0.3, "share_of_its_oxygens_on_Hf": 0.7}, "Ce": {"effective_coordination_number": 4.72, "oxygen_bond_angstrom": 2.224, "share_of_its_oxygens_on_Si": 0.47, "share_of_its_oxygens_on_Hf": 0.4}}, "Si_O_Si_bridges": 43, "oxygens_on_one_Si": 10, "O_O_bonds": 0}, "structure_from_the_learned_potentials": {"cell_angstrom": [10.5, 10.5, 29.0], "elements": "Si Si Si Si O Si O O O O O O O O Si O Si O O O O Si Si O Si O Si Si O Si O Si O O Si O O Si Si O Si O O O Si O Si O O O O O O O O Si O O O Si O O O O O O Si O O O Si O O O O Hf Hf Hf O O Hf O Hf O Hf O O Hf O O Hf Hf O O Hf Hf O O Hf Hf O O O O Hf O O Hf O Hf O O Hf O O O O O O O Hf O O O O Hf Hf O O O O O Hf Hf O O O O O O O O Hf Hf Be O Be O O O Be Be Ce Ce O O O O O O Ce Ce O O", "tags": "10110101010010101001100110010000001010010001110011011111001011010101111012222222211112211112212111111122111221212121221211121121221112221212222211111111111111111111", "positions_angstrom": [[7.443, 6.704, 12.914], [0.029, 0.477, 6.46], [4.133, 0.256, 13.626], [1.914, 0.56, 10.093], [0.359, 4.674, 5.821], [1.331, 1.568, 12.88], [9.82, 3.483, 7.843], [10.37, 0.932, 12.924], [0.684, 6.24, 8.031], [4.92, 1.062, 12.458], [0.181, 1.954, 5.809], [3.672, 9.9, 8.113], [9.85, 7.603, 10.159], [10.15, 7.222, 5.832], [4.436, 4.072, 9.689], [7.643, 7.976, 5.91], [10.258, 6.274, 9.38], [6.54, 6.491, 7.708], [8.519, 3.264, 5.54], [2.487, 0.571, 13.586], [2.609, 6.451, 12.214], [5.299, 6.483, 8.72], [2.772, 0.63, 7.511], [9.49, 0.064, 17.785], [9.36, 8.583, 11.335], [7.267, 3.893, 7.763], [9.726, 9.904, 8.981], [7.861, 4.011, 11.652], [4.418, 3.445, 8.212], [9.18, 8.419, 6.337], [9.658, 9.838, 5.661], [4.358, 3.107, 6.641], [4.987, 6.878, 5.629], [2.139, 1.494, 8.739], [2.296, 6.138, 10.65], [1.559, 10.446, 6.669], [3.123, 9.982, 10.517], [0.732, 6.16, 6.401], [6.57, 6.749, 6.12], [5.028, 7.994, 9.381], [3.713, 6.039, 6.292], [9.44, 8.628, 7.956], [3.912, 6.239, 7.896], [9.289, 4.104, 12.432], [5.208, 2.644, 12.209], [3.09, 4.807, 10.166], [8.556, 4.02, 8.718], [9.779, 0.637, 7.905], [8.455, 6.045, 14.047], [9.53, 3.755, 14.965], [2.232, 6.563, 5.899], [1.748, 1.605, 11.3], [5.534, 5.282, 9.746], [0.138, 8.731, 12.332], [8.195, 3.404, 10.17], [9.602, 4.909, 13.807], [7.074, 5.351, 5.47], [8.817, 5.601, 9.041], [1.391, 2.999, 13.671], [9.993, 3.36, 6.232], [0.764, 5.611, 10.466], [4.062, 9.142, 13.511], [3.708, 4.437, 5.944], [0.728, 10.032, 9.657], [3.584, 1.677, 6.552], [2.57, 7.561, 9.814], [7.146, 3.866, 6.138], [6.801, 3.006, 12.374], [4.86, 2.872, 10.645], [8.836, 9.833, 10.349], [3.598, 8.818, 9.427], [5.812, 2.971, 5.908], [5.833, 0.646, 17.718], [0.716, 6.572, 23.478], [7.719, 6.572, 23.47], [4.219, 10.453, 22.0], [5.968, 2.618, 23.1], [7.718, 10.455, 22.002], [5.968, 4.088, 21.708], [9.471, 6.616, 21.515], [9.468, 2.617, 23.107], [3.924, 8.732, 16.418], [6.652, 0.89, 15.821], [0.211, 1.433, 15.37], [0.715, 0.152, 16.765], [5.97, 6.616, 21.515], [9.469, 4.088, 21.716], [5.989, 6.88, 19.349], [3.946, 8.103, 19.353], [5.614, 3.395, 18.774], [9.69, 1.461, 19.408], [7.719, 5.203, 21.997], [7.714, 3.765, 23.528], [0.784, 5.419, 19.89], [0.719, 5.205, 22.003], [8.017, 9.138, 17.985], [1.355, 4.024, 16.118], [0.61, 7.931, 19.36], [1.023, 4.068, 18.176], [2.241, 1.521, 19.408], [4.38, 5.308, 15.405], [0.61, 2.854, 19.949], [2.465, 1.368, 21.518], [2.467, 9.341, 21.716], [7.439, 4.267, 18.025], [0.775, 8.956, 15.607], [7.865, 7.846, 19.599], [0.716, 10.455, 22.003], [5.97, 1.365, 21.517], [4.322, 9.657, 18.1], [2.465, 6.619, 21.519], [0.743, 0.203, 19.943], [4.218, 5.204, 21.999], [8.012, 2.623, 19.148], [4.22, 6.57, 23.473], [6.135, 7.11, 13.736], [9.467, 9.34, 21.711], [4.219, 3.763, 23.526], [4.237, 0.57, 19.799], [5.969, 9.337, 21.711], [6.214, 1.583, 19.444], [7.737, 0.145, 19.785], [7.618, 5.372, 19.832], [0.718, 1.322, 23.478], [7.327, 2.917, 16.424], [9.51, 6.62, 19.323], [2.468, 2.617, 23.103], [4.251, 5.48, 19.79], [7.717, 9.014, 23.528], [0.715, 9.015, 23.529], [6.27, 5.878, 17.615], [2.509, 0.171, 17.789], [2.266, 6.943, 19.465], [2.467, 7.867, 23.104], [4.219, 9.012, 23.527], [0.718, 3.765, 23.53], [9.277, 7.622, 17.443], [7.718, 1.322, 23.477], [1.892, 6.061, 17.682], [4.218, 1.321, 23.472], [2.468, 4.09, 21.714], [9.468, 1.368, 21.521], [5.969, 7.866, 23.1], [9.467, 7.866, 23.101], [0.577, 3.023, 15.169], [8.202, 1.443, 14.608], [4.257, 4.122, 19.005], [4.898, 0.722, 14.976], [4.268, 3.551, 13.144], [2.522, 7.023, 14.875], [9.654, 1.101, 14.218], [8.356, 2.827, 15.292], [2.812, 4.811, 14.127], [1.989, 8.435, 13.333], [6.04, 8.486, 18.051], [0.468, 5.732, 14.04], [7.27, 5.53, 11.782], [7.384, 9.624, 16.106], [8.111, 7.999, 12.182], [2.935, 3.353, 18.723], [0.559, 6.858, 16.129], [5.085, 7.244, 15.593], [0.669, 1.972, 17.842], [9.515, 4.931, 17.95]]}, "structure_after_r2SCAN": {"cell_angstrom": [10.5, 10.5, 29.0], "elements": "Si Si Si Si O Si O O O O O O O O Si O Si O O O O Si Si O Si O Si Si O Si O Si O O Si O O Si Si O Si O O O Si O Si O O O O O O O O Si O O O Si O O O O O O Si O O O Si O O O O Hf Hf Hf O O Hf O Hf O Hf O O Hf O O Hf Hf O O Hf Hf O O Hf Hf O O O O Hf O O Hf O Hf O O Hf O O O O O O O Hf O O O O Hf Hf O O O O O Hf Hf O O O O O O O O Hf Hf Be O Be O O O Be Be Ce Ce O O O O O O Ce Ce O O", "tags": "10110101010010101001100110010000001010010001110011011111001011010101111012222222211112211112212111111122111221212121221211121121221112221212222211111111111111111111", "positions_angstrom": [[7.414, 6.673, 12.889], [0.029, 0.477, 6.46], [4.169, 0.179, 13.531], [1.921, 0.544, 10.077], [0.359, 4.674, 5.821], [1.368, 1.5, 12.858], [9.82, 3.483, 7.843], [10.439, 0.797, 12.896], [0.684, 6.24, 8.031], [4.98, 1.0, 12.393], [0.181, 1.954, 5.809], [3.672, 9.9, 8.113], [9.861, 7.582, 10.161], [10.15, 7.222, 5.832], [4.456, 4.058, 9.684], [7.643, 7.976, 5.91], [10.262, 6.259, 9.375], [6.54, 6.491, 7.708], [8.519, 3.264, 5.54], [2.555, 0.599, 13.621], [2.57, 6.337, 12.238], [5.299, 6.483, 8.72], [2.772, 0.63, 7.511], [9.798, -0.181, 17.749], [9.37, 8.555, 11.339], [7.267, 3.893, 7.763], [9.726, 9.904, 8.981], [7.887, 4.004, 11.655], [4.418, 3.445, 8.212], [9.18, 8.419, 6.337], [9.658, 9.838, 5.661], [4.358, 3.107, 6.641], [4.987, 6.878, 5.629], [2.139, 1.494, 8.739], [2.296, 6.086, 10.649], [1.559, 10.446, 6.669], [3.126, 9.974, 10.504], [0.732, 6.16, 6.401], [6.57, 6.749, 6.12], [5.032, 7.993, 9.38], [3.713, 6.039, 6.292], [9.44, 8.628, 7.956], [3.912, 6.239, 7.896], [9.3, 4.13, 12.466], [5.25, 2.584, 12.151], [3.098, 4.758, 10.18], [8.556, 4.02, 8.718], [9.779, 0.637, 7.905], [8.348, 5.982, 14.071], [9.526, 3.713, 14.982], [2.232, 6.563, 5.899], [1.787, 1.584, 11.291], [5.529, 5.286, 9.751], [0.167, 8.667, 12.324], [8.229, 3.398, 10.179], [9.568, 4.919, 13.869], [7.074, 5.351, 5.47], [8.817, 5.601, 9.041], [1.333, 2.945, 13.625], [9.993, 3.36, 6.232], [0.763, 5.573, 10.45], [3.987, 9.092, 13.28], [3.708, 4.437, 5.944], [0.732, 10.018, 9.65], [3.584, 1.677, 6.552], [2.593, 7.535, 9.872], [7.146, 3.866, 6.138], [6.819, 3.004, 12.379], [4.928, 2.839, 10.593], [8.846, 9.811, 10.361], [3.603, 8.808, 9.429], [5.812, 2.971, 5.908], [5.976, 0.478, 17.634], [0.954, 6.368, 23.409], [7.958, 6.367, 23.402], [4.457, 10.248, 21.931], [6.206, 2.413, 23.032], [7.957, 10.25, 21.933], [6.207, 3.884, 21.639], [9.709, 6.412, 21.446], [9.706, 2.412, 23.038], [4.141, 8.473, 16.357], [6.76, 0.744, 15.724], [0.199, 1.355, 15.347], [0.931, 0.057, 16.643], [6.208, 6.411, 21.446], [9.708, 3.884, 21.648], [6.231, 6.717, 19.298], [4.204, 7.884, 19.281], [5.861, 3.2, 18.782], [9.933, 1.245, 19.349], [7.957, 4.998, 21.929], [7.953, 3.56, 23.459], [1.011, 5.244, 19.833], [0.957, 5.0, 21.934], [8.243, 8.973, 17.906], [1.432, 3.877, 16.055], [0.925, 7.595, 18.835], [1.274, 3.854, 18.14], [2.49, 1.29, 19.345], [4.522, 5.005, 15.344], [0.846, 2.641, 19.891], [2.704, 1.164, 21.449], [2.706, 9.136, 21.648], [7.657, 4.05, 17.984], [1.001, 8.826, 15.539], [8.109, 7.663, 19.54], [0.955, 10.25, 21.934], [6.209, 1.161, 21.449], [4.53, 9.451, 18.002], [2.703, 6.415, 21.451], [0.986, -0.021, 19.878], [4.457, 4.999, 21.93], [8.254, 2.395, 19.033], [4.458, 6.365, 23.404], [6.07, 7.067, 13.667], [9.706, 9.135, 21.643], [4.458, 3.558, 23.457], [4.469, 0.334, 19.743], [6.208, 9.133, 21.642], [6.433, 1.359, 19.373], [7.965, -0.059, 19.691], [7.857, 5.181, 19.762], [0.956, 1.118, 23.409], [7.4, 2.741, 16.378], [9.716, 6.402, 19.241], [2.707, 2.412, 23.034], [4.466, 5.27, 19.722], [7.955, 8.809, 23.459], [0.954, 8.81, 23.46], [6.447, 5.664, 17.58], [2.735, -0.02, 17.69], [2.586, 6.65, 19.369], [2.706, 7.663, 23.036], [4.457, 8.807, 23.458], [0.957, 3.561, 23.462], [9.379, 7.388, 17.326], [7.957, 1.118, 23.408], [2.335, 5.698, 17.633], [4.456, 1.116, 23.403], [2.707, 3.885, 21.645], [9.706, 1.164, 21.452], [6.207, 7.661, 23.032], [9.706, 7.662, 23.032], [0.563, 2.944, 15.123], [8.232, 1.375, 14.465], [4.491, 3.908, 18.944], [4.997, 0.498, 14.888], [4.236, 3.442, 13.058], [2.631, 6.793, 14.909], [9.689, 0.998, 14.163], [8.381, 2.72, 15.207], [2.816, 4.655, 14.103], [2.01, 8.28, 13.338], [6.278, 8.302, 17.976], [0.417, 5.757, 14.159], [7.276, 5.517, 11.742], [7.638, 9.564, 16.063], [8.131, 7.968, 12.207], [3.184, 3.122, 18.678], [0.83, 6.759, 16.282], [5.266, 6.867, 15.661], [0.93, 1.787, 17.784], [9.758, 4.757, 17.918]]}, "run_times": ["melt and quench of 2 cells with the learned potential PET-MAD, 64 runs (164 atoms): 2,115 to 5,025 s each on 4 vCPUs (AMD EPYC, Intel Xeon).", "r²SCAN relaxation, 128 runs (164 atoms): 393 to 2,494 s each on 16 vCPUs (AMD EPYC, Intel Xeon).", "HSE06 single point, 4 runs (164 atoms): 397 to 763 s each on 16 vCPUs (AMD EPYC)."]}